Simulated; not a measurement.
{"series": "Guests put into the same voids of amorphous Pd₈₀Si₂₀, in which only the guest changes", "guest": "Nb", "host": "amorphous Pd₈₀Si₂₀", "what": "One extra Nb atom, put in turn into each cell's roomiest void and the roomiest that lies 4.5 Å or more from that, and the lowest way that was found out of the place in which it comes to rest. That can be the site of a host atom, which it has pushed away. These are single hops, often uphill or with neighbours moving too, and not a path across the film.", "method": "Plane-wave PAW DFT in our DFT code, in neutral cells at the host's own lattice, with a Gaussian smearing of 0.1 eV and no vibrational terms. r²SCAN relaxed the atoms to about 0.025 eV/Å, and ran climbing-image elastic bands to 0.06, at the one k-point (¼, ¼, ¼) and without the program's default test that a top has only one unstable direction. Its energies are single points with a search for lower electronic states, on a shifted 2×2×2 mesh, with a smooth cutoff centred on 510 eV, and are extrapolated to no smearing. PBEsol and RPBE have the same structures, scaled to the host's volume in that functional, with no relaxation or search of their own, so a very low barrier can come out negative. They start from r²SCAN's state, or for a foreign guest from V to Ni afresh, with a moment on it.", "search": "The learned potential PET-MAD-S 1.6 let the guest fall, up to six times, to any lower state that it found within 2 Å or behind a barrier under 0.3 eV. It then pulled it in up to 16 directions until it rested in a well 2 Å or more away, and relaxed up to six of those paths. r²SCAN ran up to four of the lowest. From r²SCAN's start, another learned potential then made bands to up to 32 points around the guest, and r²SCAN ran up to three of the lowest. Where r²SCAN met a lower start, both searches proposed again from there, for up to six rounds in all. r²SCAN's lowest band from the last start that moves the guest 1.8 Å or more is given, with any that ends in a well preferred. In 3 of the voids a like guest's result pointed to a much lower path or site, so its path, or its whole structure with this guest in its place, was tried too, with more rounds from any lower start. ", "definitions": "The solution energy is the cell's with the guest, less the host's and that of an atom of the guest's element. Where the host relaxed to a lower state once the guest was taken out, that state is the reference (host_settled_by_eV). The barrier is the path's top over its start, and the top over the element is the sum of those two. Any settling of the glass along the path counts in its top and end. An element's reference is its crystal, relaxed in each functional: body-centred cubic Nb. A rate is (kT/h) exp(−barrier/kT), with that prefactor assumed, for a guest that is already at the start. It ignores the hop back, and so is no rate of diffusion. Neighbours lie within 0.45 Å of the sum of the two covalent radii. Charges and volumes are Bader's, and are null where the program warned of unstable basins at or beside the guest, and for Be, whose charges proved erratic. Moments are Hirshfeld's, and in a host that is otherwise no magnet a small one on the cell alone may be an artefact. atoms_near lists those within 3.6 Å of the guest, by their x, y and z from it in Å. band is at the one k-point, and gives each image's distance of the guest from its start in Å, and its energy in eV. Of the other bands, an unfinished one was usually stopped as too high, so its top is no saddle, and one to no well ends under 0.05 eV below its top. band's_warnings are the program's own codes. estimated_change_at_a_relaxed_volume_eV comes from the pressures and the bulk modulus, and isn't included in any value.", "lab_check": "This missed its check. In 16 scored cases in Pd–Cu–Si and Fe–Ni–B glasses, the main method's mean barrier was on average 58% from the measured activation energy of diffusion (as tabulated by Faupel et al., Rev. Mod. Phys., 2003), and too low in all, where our mark was 25%. So these single hops' barriers and rates shouldn't be taken for those of long-range diffusion. Changes between guests in one glass were off by a mean of 0.84 eV, or 95% of their measured size, and 29 of the 45 over 0.3 eV had the right sign. No solution energy was checked.", "known_errors": "Sites differ, so in nitrides and carbides a case's mean solution energy has a standard error of about 0.24 eV (34% of its typical size), and its mean barrier one of 0.23 eV (18%). In other hosts those are 0.16 eV (26%) and 0.18 eV (16%). A missed path leaves a barrier too high, and a missed site leaves a solution energy too high and usually its barrier too low. A settling of the glass that no run exposed counts as binding, and leaves a solution energy too low. The later rounds of the search lowered the first round's top by over 0.1 eV in 161 of 791 voids. In 5% of hops the motion across the top is chiefly the host's, so the barrier of the guest's own step may differ. In 15 cases, a search twice as hard from another seed moved 90 solution energies by a mean of 0.24 eV (31% of their mean size): 22 down and 14 up by over 0.1 eV, and at worst by 2.0. It moved 88 barriers by a mean of 0.29 eV (22% of their mean size): 22 down and 24 up by over 0.1 eV, and at worst by 2.5. It moved those 15 cases' mean barriers by a mean of 0.16 eV (12% of their mean size). Going from the one k-point to the mesh moved 1309 barriers of voids and vacancies by a mean of 0.05 eV (5% of their mean size), and a 3×3×3 mesh then moved 16 voids' barriers by a mean of 0.02 eV (1% of their mean size). VASP's r²SCAN, on the same structures, differed from 23 barriers by a mean of 0.005 eV (0.5% of their mean size). The test of a top's order left 13 voids' barriers unchanged, 12 of them in metallic glasses. Three more, in trial cells of nitrides, gave no comparison, as the repeat found a lower start. No larger cell was tried.", "the_host": {"cells": "3 periodic cells with no surface, chosen from four or five for a low energy and no strong Bragg peak, though so small a cell can be partly ordered or demixed. Learned potentials quenched them from the melt (NEP89, under 1 GPa, at about 2 and 8 K/ps). The learned PET-MAD-S 1.6 annealed each briefly and kept whichever of 490 or more local disturbances, swaps of unlike atoms among them, lowered it, and r²SCAN relaxed it to about zero stress. Such a glass can still settle further, and a deposited film can be more porous, less pure or crystalline.", "atoms_in_a_cell": {"Pd": 80, "Si": 20}, "in_r²SCAN_without_spin": {"density_g_cm3": 10.2, "one_cell's_rough_bulk_modulus_GPa": 170, "states_at_the_Fermi_level_per_eV_and_atom": 0.42, "mean_Bader_charges_e": {"Pd": -0.27, "Si": 1.08}}}, "over_the_voids": {"solution_energy_eV": {"count": 6, "mean": {"r²SCAN": -0.12, "PBEsol": -0.3, "RPBE": -0.16}, "r²SCAN's_range": [-0.61, 0.23], "r²SCAN's_standard_error": 0.11, "methods'_agreement_beyond_0.05_eV": {"on_each_member's_sign": {"agree": 5, "disagree": 0, "too_close_to_tell": 1}, "on_each_pair's_order": {"agree": 13, "disagree": 0, "too_close_to_tell": 2}}}, "barrier_eV": {"count": 6, "mean": {"r²SCAN": 0.97, "PBEsol": 1.12, "RPBE": 0.87}, "r²SCAN's_range": [1.16], "r²SCAN's_standard_error": 0.09, "methods'_agreement_beyond_0.05_eV": {"on_each_member's_sign": {"agree": 6, "disagree": 0}, "on_each_pair's_order": {"agree": 11, "disagree": 1, "too_close_to_tell": 3}}}, "top_over_the_element_eV": {"count": 6, "mean": {"r²SCAN": 0.84, "PBEsol": 0.82, "RPBE": 0.71}, "r²SCAN's_range": [0.54, 1.15], "r²SCAN's_standard_error": 0.1, "methods'_agreement_beyond_0.05_eV": {"on_each_member's_sign": {"agree": 6, "disagree": 0}, "on_each_pair's_order": {"agree": 14, "disagree": 0, "too_close_to_tell": 1}}}}, "voids": [{"cell": 1, "took_the_site_of_a_host_atom": "Pd", "solution_energy_eV": {"r²SCAN": 0.0, "PBEsol": -0.15}, "barrier_eV": {"r²SCAN": 0.82, "PBEsol": 0.86, "RPBE": 0.7}, "top_over_the_element_eV": {"r²SCAN": 0.81, "PBEsol": 0.71}, "end_over_start_eV": {"r²SCAN": 0.55, "PBEsol": 0.57, "RPBE": 0.44}, "log10_of_the_hop's_rate_per_s": {"100 °C": {"r²SCAN": 1.9, "PBEsol": 1.3, "RPBE": 3.4, "spread": 2.1}, "400 °C": {"r²SCAN": 7.0, "PBEsol": 6.7, "RPBE": 7.9, "spread": 1.2}}, "in_r²SCAN": {"start's_distance_from_the_void_Å": 2.1, "at_the_start": {"neighbours": {"Pd": {"count": 10, "shortest_Å": 2.5, "mean_Å": 2.78}, "Si": {"count": 1, "shortest_Å": 2.65, "mean_Å": 2.65}}, "charge_e": 1.48, "volume_Å³": 13.2, "moment_μB": 0.0, "atoms_near": "Pd 1.14 -1.24 1.85; Pd -2.51 0.65 0.30; Si 1.64 1.45 -1.48; Pd -1.49 -1.74 -1.36; Pd -0.70 0.86 2.43; Pd -0.67 2.39 -1.10; Pd -0.12 0.28 -2.75; Pd 1.84 1.68 1.30; Pd -1.75 -1.67 1.51; Pd 3.05 -0.35 0.07; Pd 2.02 -1.21 -2.12"}, "host_atoms_displaced_over_1_Å_at_the_start": {"Pd": 2, "Si": 1}, "rise_in_the_cell's_pressure_on_insertion_GPa": 2.23, "estimated_change_at_a_relaxed_volume_eV": {"solution_energy": -0.14, "barrier": -0.05}, "at_the_top": {"neighbours": {"Pd": {"count": 9, "shortest_Å": 2.44, "mean_Å": 2.72}, "Si": {"count": 2, "shortest_Å": 2.67, "mean_Å": 2.9}}, "charge_e": 1.5, "volume_Å³": 12.7, "moment_μB": 0.0, "atoms_near": "Pd -2.25 -0.91 0.24; Pd 0.93 1.62 -1.66; Pd 0.00 -0.55 2.49; Si 2.42 -0.37 -1.06; Pd 1.39 -2.22 0.57; Pd 0.50 2.09 1.63; Pd -1.83 1.94 0.44; Pd 0.58 -0.96 -2.53; Pd 2.54 0.29 1.34; Si -2.66 0.77 -1.47; Pd -0.79 -2.93 -1.26"}, "moving_most_across_the_top": "Pd, 2.5 Å from the guest", "at_the_end": {"neighbours": {"Pd": {"count": 9, "shortest_Å": 2.52, "mean_Å": 2.73}, "Si": {"count": 2, "shortest_Å": 2.75, "mean_Å": 2.88}}, "charge_e": 1.52, "volume_Å³": 13.0, "moment_μB": 0.0}, "jump_Å": 2.01, "neighbours_left_behind": 4, "other_atoms_that_moved_over_1_Å": ["Pd 1.9", "Pd 1.9", "Pd 1.3"], "band": [[0.0, 0.0], [0.2, 0.1], [0.4, 0.32], [0.7, 0.57], [1.0, 0.75], [1.3, 0.86], [1.5, 0.89], [1.8, 0.85], [2.0, 0.78], [2.0, 0.75]], "other_bands'_tops_eV": ["0.90", "0.90", "0.94", "1.08 (unfinished)", "1.63 (unfinished)", "1.70 (unfinished)"], "moved_with_spin": false, "rise_in_the_cell's_pressure_from_start_to_top_GPa": 0.37}}, {"cell": 1, "solution_energy_eV": {"r²SCAN": -0.1, "PBEsol": -0.25, "RPBE": -0.15}, "barrier_eV": {"r²SCAN": 1.12, "PBEsol": 1.23, "RPBE": 1.05}, "top_over_the_element_eV": {"PBEsol": 0.98, "RPBE": 0.9}, "end_over_start_eV": {"r²SCAN": 0.5, "PBEsol": 0.47, "RPBE": 0.54}, "log10_of_the_hop's_rate_per_s": {"100 °C": {"r²SCAN": -2.3, "PBEsol": -3.7, "RPBE": -1.3, "spread": 2.4}, "400 °C": {"r²SCAN": 4.8, "PBEsol": 4.0, "RPBE": 5.3, "spread": 1.3}}, "in_r²SCAN": {"start's_distance_from_the_void_Å": 0.9, "at_the_start": {"neighbours": {"Pd": {"count": 10, "shortest_Å": 2.54, "mean_Å": 2.75}, "Si": {"count": 2, "shortest_Å": 2.77, "mean_Å": 2.8}}, "charge_e": 1.5, "volume_Å³": 12.4, "moment_μB": 0.0, "atoms_near": "Pd 0.90 -2.36 0.26; Pd -1.40 2.20 0.35; Pd 1.54 1.32 1.70; Pd -1.04 0.87 -2.29; Pd 1.09 -0.80 -2.31; Pd -1.53 -1.75 -1.34; Pd 1.56 2.02 -0.91; Pd -0.81 -1.45 2.21; Si -2.32 0.17 1.51; Si 1.64 -0.99 2.07; Pd 2.84 -0.43 -0.24; Pd -3.27 0.35 -0.61; Si -0.37 3.01 -1.81"}, "host_atoms_displaced_over_1_Å_at_the_start": {"Si": 1}, "rise_in_the_cell's_pressure_on_insertion_GPa": 2.16, "estimated_change_at_a_relaxed_volume_eV": {"solution_energy": -0.13, "barrier": -0.07}, "at_the_top": {"neighbours": {"Pd": {"count": 11, "shortest_Å": 2.41, "mean_Å": 2.89}, "Si": {"count": 1, "shortest_Å": 3.18, "mean_Å": 3.18}}, "charge_e": 1.56, "volume_Å³": 12.7, "moment_μB": 0.0}, "moving_most_across_the_top": "the guest", "at_the_end": {"neighbours": {"Pd": {"count": 10, "shortest_Å": 2.54, "mean_Å": 2.71}, "Si": {"count": 2, "shortest_Å": 2.97, "mean_Å": 3.03}}, "charge_e": 1.55, "volume_Å³": 12.2, "moment_μB": 0.0}, "jump_Å": 2.6, "neighbours_left_behind": 6, "other_atoms_that_moved_over_1_Å": ["Pd 2.3", "Si 1.5", "Pd 1.1"], "band": [[0.0, 0.0], [0.2, 0.14], [0.6, 0.47], [1.1, 0.94], [1.4, 1.01], [1.7, 0.91], [1.8], [2.0], [2.2, 1.13], [2.5, 0.81], [2.6, 0.68]], "other_bands'_tops_eV": ["1.38", "1.55", "1.93", "1.74 (unfinished)", "1.75 (unfinished)", "1.82 (unfinished)", "1.86 (unfinished)"], "moved_with_spin": false, "rise_in_the_cell's_pressure_from_start_to_top_GPa": 0.56}}, {"cell": 2, "barrier_eV": {"PBEsol": 0.95, "RPBE": 0.56}, "end_over_start_eV": {"PBEsol": 0.3, "RPBE": -0.1}, "log10_of_the_hop's_rate_per_s": {"100 °C": {"r²SCAN": 4.2, "PBEsol": 0.0, "RPBE": 5.3, "spread": 5.3}, "400 °C": {"r²SCAN": 8.3, "PBEsol": 6.0, "RPBE": 8.9, "spread": 2.9}}, "in_r²SCAN": {"start's_distance_from_the_void_Å": 0.3, "at_the_start": {"neighbours": {"Pd": {"count": 11, "shortest_Å": 2.5, "mean_Å": 2.78}, "Si": {"count": 2, "shortest_Å": 2.85, "mean_Å": 2.9}}, "charge_e": 1.53, "volume_Å³": 12.2, "moment_μB": 0.0, "atoms_near": "Pd -0.34 0.52 2.42; Pd -1.07 1.60 -1.74; Pd 0.04 -2.58 -0.65; Pd 2.38 -0.83 -0.89; Pd -2.56 0.51 0.65; Pd 2.12 1.26 1.08; Pd -1.87 -0.97 -1.67; Pd 1.32 -1.79 1.64; Pd -0.43 2.62 0.79; Si 0.59 -1.14 -2.54; Si 1.25 2.54 -0.88; Pd 1.39 1.06 -2.75; Pd -2.24 -2.18 0.95"}, "host_atoms_displaced_over_1_Å_at_the_start": {"Pd": 8, "Si": 2}, "rise_in_the_cell's_pressure_on_insertion_GPa": 1.95, "estimated_change_at_a_relaxed_volume_eV": {"solution_energy": -0.1, "barrier": -0.17}, "at_the_top": {"neighbours": {"Pd": {"count": 10, "shortest_Å": 2.43, "mean_Å": 2.72}, "Si": {"count": 1, "shortest_Å": 2.96, "mean_Å": 2.96}}, "charge_e": 1.52, "volume_Å³": 12.4, "moment_μB": 0.0, "atoms_near": "Pd 0.03 0.97 2.23; Pd -0.54 1.50 -1.94; Pd -1.85 -0.93 -1.62; Pd 2.04 -0.94 1.37; Pd -0.61 -1.92 1.73; Pd 2.30 -0.61 -1.35; Pd 0.30 -2.59 -0.85; Pd -2.54 1.12 -0.05; Pd 2.28 1.63 0.44; Si 0.44 -0.84 -2.80; Pd -0.15 3.23 0.39; Si 1.39 2.75 -1.52; Pd -2.50 -0.16 2.45"}, "moving_most_across_the_top": "the guest", "at_the_end": {"neighbours": {"Pd": {"count": 10, "shortest_Å": 2.49, "mean_Å": 2.76}, "Si": {"count": 2, "shortest_Å": 2.93, "mean_Å": 2.98}}, "charge_e": 1.54, "volume_Å³": 12.5, "moment_μB": 0.0}, "jump_Å": 2.47, "neighbours_left_behind": 6, "other_atoms_that_moved_over_1_Å": ["Pd 2.1", "Si 1.7", "Pd 1.4", "Si 1.4", "Pd 1.3", "Pd 1.1", "Pd 1.0"], "band": [[0.0, 0.0], [0.1, 0.42], [0.2, 0.5], [0.2, 0.1], [0.3, 0.11], [0.6, 0.6], [0.7, 0.67], [1.3, 0.54], [1.6, 0.44], [1.8, 0.38], [2.5, 0.14]], "band_ended_unconverged_with_forces_eV_Å": {"at_its_top": 0.069, "largest": 0.103}, "other_bands'_tops_eV": ["0.97", "1.80", "1.44 (unfinished)", "1.52 (unfinished)"], "proposed_paths_that_gave_no_band": 1, "moved_with_spin": false, "rise_in_the_cell's_pressure_from_start_to_top_GPa": 1.2}}, {"cell": 2, "took_the_site_of_a_host_atom": "Pd", "doubts": ["Some of these results are doubtful; see the notes after them."], "solution_energy_eV": {"r²SCAN": 0.23, "PBEsol": 0.1, "RPBE": 0.17}, "barrier_eV": {"r²SCAN": 0.92, "RPBE": 0.82}, "top_over_the_element_eV": {"r²SCAN": 1.15, "PBEsol": 1.13, "RPBE": 0.98}, "end_over_start_eV": {"r²SCAN": -0.01, "PBEsol": -0.04, "RPBE": -0.03}, "log10_of_the_hop's_rate_per_s": {"100 °C": {"r²SCAN": 0.5, "PBEsol": -0.9, "RPBE": 1.9, "spread": 2.8}, "400 °C": {"r²SCAN": 6.3, "PBEsol": 5.5, "RPBE": 7.0, "spread": 1.5}}, "in_r²SCAN": {"start's_distance_from_the_void_Å": 2.1, "at_the_start": {"neighbours": {"Pd": {"count": 12, "shortest_Å": 2.37, "mean_Å": 2.88}, "Si": {"count": 1, "shortest_Å": 3.05, "mean_Å": 3.05}}, "charge_e": 1.54, "volume_Å³": 12.8, "moment_μB": 0.0, "atoms_near": "Pd 1.80 -1.52 0.31; Pd 0.74 2.16 1.00; Pd -1.82 -1.66 0.87; Pd 0.13 0.68 -2.55; Pd -1.58 2.10 -0.61; Pd -1.74 0.87 1.88; Pd -2.13 -0.52 -1.64; Pd 2.63 0.91 -0.61; Si -0.09 -1.74 -2.50; Pd -0.05 -3.19 -0.53; Pd 2.59 0.11 2.17; Pd 0.54 -2.08 2.64; Pd 2.22 -1.25 -2.36; Pd 0.93 3.06 -1.63"}, "host_atoms_displaced_over_1_Å_at_the_start": {"Pd": 3, "Si": 1}, "rise_in_the_cell's_pressure_on_insertion_GPa": 2.38, "estimated_change_at_a_relaxed_volume_eV": {"solution_energy": -0.16, "barrier": -0.06}, "at_the_top": {"neighbours": {"Pd": {"count": 11, "shortest_Å": 2.39, "mean_Å": 2.77}, "Si": {"count": 1, "shortest_Å": 3.18, "mean_Å": 3.18}}, "charge_e": 1.55, "volume_Å³": 12.4, "moment_μB": 0.0}, "moving_most_across_the_top": "Si, 6.9 Å from the guest", "at_the_end": {"neighbours": {"Pd": {"count": 11, "shortest_Å": 2.56, "mean_Å": 2.77}, "Si": {"count": 1, "shortest_Å": 2.76, "mean_Å": 2.76}}, "charge_e": 1.54, "volume_Å³": 12.2, "moment_μB": 0.0}, "jump_Å": 3.28, "neighbours_left_behind": 9, "other_atoms_that_moved_over_1_Å": ["Pd 2.3", "Pd 2.1", "Pd 2.0", "Pd 1.9", "Pd 1.8", "Si 1.7", "Pd 1.2"], "band": [[0.0, 0.0], [0.3, 0.15], [0.6, 0.41], [1.1, 0.67], [1.4, 0.67], [1.5, 0.84], [1.7, 0.81], [2.2, 0.66], [2.7, 0.32], [3.1, 0.08], [3.3, -0.05]], "other_bands'_tops_eV": ["0.93", "0.95", "0.96 (unfinished)", "1.29 (unfinished)", "1.37 (unfinished)"], "moved_with_spin": false, "rise_in_the_cell's_pressure_from_start_to_top_GPa": 0.45}, "notes_on_the_results": {"doubts": ["The motion across the top is chiefly that of other atoms, so the barrier of the hopping atom's own step may differ."]}}, {"cell": 3, "took_the_site_of_a_host_atom": "Pd", "solution_energy_eV": {"r²SCAN": -0.2, "PBEsol": -0.42, "RPBE": -0.25}, "barrier_eV": {"r²SCAN": 1.16, "PBEsol": 1.32, "RPBE": 1.07}, "top_over_the_element_eV": {"r²SCAN": 0.96, "PBEsol": 0.91, "RPBE": 0.82}, "end_over_start_eV": {"r²SCAN": 0.29, "PBEsol": 0.32, "RPBE": 0.24}, "log10_of_the_hop's_rate_per_s": {"100 °C": {"r²SCAN": -2.7, "PBEsol": -5.0, "RPBE": -1.6, "spread": 3.4}, "400 °C": {"r²SCAN": 4.5, "PBEsol": 3.2, "RPBE": 5.1, "spread": 1.9}}, "in_r²SCAN": {"start's_distance_from_the_void_Å": 2.0, "at_the_start": {"neighbours": {"Pd": {"count": 10, "shortest_Å": 2.52, "mean_Å": 2.79}, "Si": {"count": 3, "shortest_Å": 2.74, "mean_Å": 2.97}}, "charge_e": 1.51, "volume_Å³": 12.7, "moment_μB": 0.0, "atoms_near": "Pd 0.92 2.24 0.70; Pd 0.04 -1.41 -2.19; Pd -2.13 -1.49 -0.31; Pd -1.48 0.93 -2.04; Pd 1.55 -2.19 0.35; Pd -0.67 -1.72 2.02; Pd 1.37 1.25 -2.01; Si 1.48 -0.39 2.27; Pd -0.49 0.90 2.78; Si -2.49 0.20 1.63; Pd 3.07 0.45 0.49; Pd -1.87 2.44 0.68; Si -0.20 2.92 -1.27; Pd 2.77 -1.10 -1.87"}, "host_atoms_displaced_over_1_Å_at_the_start": {"Pd": 6, "Si": 3}, "rise_in_the_cell's_pressure_on_insertion_GPa": 1.97, "estimated_change_at_a_relaxed_volume_eV": {"solution_energy": -0.12, "barrier": -0.12}, "at_the_top": {"neighbours": {"Pd": {"count": 8, "shortest_Å": 2.43, "mean_Å": 2.68}, "Si": {"count": 3, "shortest_Å": 2.81, "mean_Å": 3.02}}, "charge_e": 1.55, "volume_Å³": 12.9, "moment_μB": 0.0}, "moving_most_across_the_top": "the guest", "at_the_end": {"neighbours": {"Pd": {"count": 10, "shortest_Å": 2.53, "mean_Å": 2.7}, "Si": {"count": 2, "shortest_Å": 2.95, "mean_Å": 2.96}}, "charge_e": 1.53, "volume_Å³": 12.3, "moment_μB": 0.0}, "jump_Å": 2.31, "neighbours_left_behind": 6, "other_atoms_that_moved_over_1_Å": ["Pd 1.9", "Pd 1.8", "Pd 1.3", "Pd 1.1", "Pd 1.0"], "band": [[0.0, 0.0], [0.1, 0.09], [0.5, 0.14], [0.9, 0.73], [1.5], [2.0, 0.85], [2.4, 0.67], [2.5, 0.47], [2.5, 0.31], [2.5, 0.22], [2.3, 0.13]], "other_bands'_tops_eV": ["1.12", "1.44", "1.53", "1.22 (unfinished)", "1.44 (unfinished)"], "moved_with_spin": false, "rise_in_the_cell's_pressure_from_start_to_top_GPa": 0.85}}, {"cell": 3, "solution_energy_eV": {"r²SCAN": -0.61, "PBEsol": -0.81, "RPBE": -0.58}, "barrier_eV": {"r²SCAN": 1.15, "PBEsol": 1.33, "RPBE": 1.01}, "top_over_the_element_eV": {"r²SCAN": 0.54, "PBEsol": 0.52, "RPBE": 0.43}, "end_over_start_eV": {"r²SCAN": 0.95, "PBEsol": 1.16, "RPBE": 0.81}, "log10_of_the_hop's_rate_per_s": {"100 °C": {"r²SCAN": -2.6, "PBEsol": -5.0, "RPBE": -0.7, "spread": 4.3}, "400 °C": {"r²SCAN": 4.5, "PBEsol": 3.2, "RPBE": 5.6, "spread": 2.4}}, "in_r²SCAN": {"start's_distance_from_the_void_Å": 1.7, "at_the_start": {"neighbours": {"Pd": {"count": 11, "shortest_Å": 2.52, "mean_Å": 2.72}}, "charge_e": 1.55, "volume_Å³": 12.4, "moment_μB": 0.0}, "host_atoms_displaced_over_1_Å_at_the_start": {"Pd": 26, "Si": 11}, "rise_in_the_cell's_pressure_on_insertion_GPa": 2.27, "estimated_change_at_a_relaxed_volume_eV": {"solution_energy": -0.15, "barrier": -0.11}, "at_the_top": {"neighbours": {"Pd": {"count": 11, "shortest_Å": 2.53, "mean_Å": 2.76}, "Si": {"count": 1, "shortest_Å": 2.93, "mean_Å": 2.93}}, "charge_e": 1.57, "volume_Å³": 12.6, "moment_μB": 0.0, "atoms_near": "Pd -1.18 2.10 0.76; Pd 0.90 -1.26 2.08; Pd 0.25 -2.21 -1.35; Pd 1.13 0.14 -2.40; Pd -1.77 -0.38 1.97; Pd -2.65 0.10 -0.50; Pd 2.32 1.20 1.00; Pd 2.47 -1.32 -0.05; Pd -1.11 1.64 -2.13; Pd 1.15 2.54 -0.87; Si -1.45 -0.68 -2.45; Pd 0.57 1.17 2.97"}, "moving_most_across_the_top": "Pd, 2.6 Å from the guest", "at_the_end": {"neighbours": {"Pd": {"count": 11, "shortest_Å": 2.44, "mean_Å": 2.7}, "Si": {"count": 1, "shortest_Å": 3.16, "mean_Å": 3.16}}, "charge_e": 1.55, "volume_Å³": 11.9, "moment_μB": 0.0}, "jump_Å": 2.08, "neighbours_left_behind": 5, "other_atoms_that_moved_over_1_Å": ["Pd 2.2", "Si 1.6", "Pd 1.3", "Pd 1.2", "Pd 1.1", "Pd 1.0", "Si 1.0"], "band": [[0.0, 0.0], [0.1, 0.16], [0.1, 0.27], [0.1, 0.37], [0.1, 0.35], [0.2, 0.14], [0.5, 0.4], [1.3, 1.25], [1.8], [2.1, 1.1], [2.1]], "other_bands'_tops_eV": ["1.37", "2.40", "1.56 (unfinished)", "1.57 (unfinished)", "2.19 (unfinished)", "2.23 (unfinished)"], "moved_with_spin": false, "rise_in_the_cell's_pressure_from_start_to_top_GPa": 0.74}}], "run_times": ["a search for paths on the learned potential PET-MAD-S 1.6 (101 atoms): 3,198 s on 16 vCPUs (Intel Xeon).", "r²SCAN relaxations and elastic bands in our DFT code, for a guest in a void, 20 runs (101 atoms): 28 to 195 s each on one H100.", "searches for saddles and their ends with a learned potential, and not DFT, 8 runs (101 atoms): 52 to 158 s each on one shared H100.", "a search for paths on the learned potential PET-MAD-S 1.6, 2 runs (101 atoms): 963 to 2,617 s each on 4 vCPUs (AMD EPYC, Intel Xeon).", "searches for lower electronic states, and single points in r²SCAN, PBEsol and RPBE, in our DFT code, 8 runs (100 to 101 atoms): 33 to 98 s each on one H100.", "r²SCAN relaxation of an element's crystal in our DFT code (1 atoms): 9 s on 8 vCPUs (AMD EPYC).", "PBEsol relaxation of an element's crystal in our DFT code (1 atoms): 7 s on 8 vCPUs (AMD EPYC).", "RPBE relaxation of an element's crystal in our DFT code (1 atoms): 6 s on 8 vCPUs (AMD EPYC).", "searches for lower electronic states, and single points in r²SCAN, PBEsol and RPBE, in our DFT code, 2 runs (100 atoms): 31 to 34 s each on one H200."]}